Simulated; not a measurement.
{"formula": "Bi3InS6", "space_group": "R3m", "property": "point defect", "of": {"defect": "S vacancy", "site": ["S", "3a", 0, 0, 0.41]}, "method": {"name": "DD-RSH-CAM supercell at one k-point, with the atoms held where r²SCAN+rVV10 left them after a search in PBEsol, and corrected for its size", "program": "VASP 6.6.1, with our DFT code for the band gap and the permittivities, and pydefect 0.10.1 for the correction", "known_error": "Seven anion vacancies' levels were 0.2 eV from measured ones on average."}, "notes": ["The remaining notes are on the crystal's structure and ground state.", "The ground state's two gaps alone don't show whether spin–orbit coupling has inverted the bands.", "Without spin–orbit coupling, the gap in r²SCAN+rVV10 of a compound of Pb, Bi or Po can be far wider than the real one, as it is in PbTe and Bi₂Te₃.", "With spin–orbit coupling a gap in r²SCAN+rVV10 is usually too narrow, unless the bands are inverted, so it needn't be nearer the real one than the gap without."], "caution": "Some of these results are doubtful; see the notes after them.", "values": {"host_band_gap_eV": 1.43, "stable_charges": null, "transition_levels": [{"charges": "+2/0", "above_valence_band_eV": null, "below_conduction_band_eV": null}]}, "structure": {"cell": {"a": 3.96, "c": 55.661}, "sites": [["Bi", "3a", 0, 0, 0], ["Bi", "3a", 0, 0, 0.1031], ["Bi", "3a", 0, 0, 0.5041], ["In", "3a", 0, 0, 0.6022], ["S", "3a", 0, 0, 0.197], ["S", "3a", 0, 0, 0.2993], ["S", "3a", 0, 0, 0.41], ["S", "3a", 0, 0, 0.6927], ["S", "3a", 0, 0, 0.8034], ["S", "3a", 0, 0, 0.915]], "relaxed_in": "r²SCAN+rVV10", "starting_structure": "a calculated one, made by putting other elements into a structure from the Materials Project or the Crystallography Open Database and relaxing it with the learned potential PET-OMat"}, "ground_state": {"method": "r²SCAN+rVV10", "program": "our DFT code", "energy_above_hull_meV_per_atom": 42, "magnetic_order": "none"}, "notes_on_the_results": {"notes": ["Charges from +2 to 0 were calculated, in a supercell of 70 atoms whose images lie 10.5 Å apart. There, at one mean-value k-point, away from Γ, VASP relaxed nine defect structures with PBEsol, and then, with r²SCAN+rVV10, the best at each charge that the defect held. A relaxation stops, often at its first step in the second functional, once it is predicted to gain under 4 meV more in the first or 8 meV in the second, and that gain is counted. One that runs out of steps may have up to 50 meV left. The size correction (after Kumagai and Oba) uses a static permittivity taken as 10 to 63 by axis. In our DFT code's perturbation theory with r²SCAN a polar vibration is too near zero in frequency to fix the permittivity, and that vibration is taken as real and very soft. Of three sites it is on the one that is lowest at a charge of +2, by 0.59 and 0.63 eV in PBEsol. Its other charges were started only there, and on another site its levels may differ. Of the six sites that S has, only three were calculated.", "VASP then ran DD-RSH-CAM on two of the defect's structures and on the perfect cell, with the atoms held. Those are the states that were stable in r²SCAN or might become so, and the hybrid hasn't tested any other charge. The valence-band top is the perfect cell's highest level, moved by r²SCAN's step from its k-point to the true top, and the gap of 1.4 eV is DD-RSH-CAM's by our DFT code. These values leave out spin–orbit coupling, which narrows the ground state's gap by 0.59 eV. DD-RSH-CAM's share of exact exchange falls from 100% at short range to 10% at long range, which is the inverse of the crystal's electronic permittivity, and is half way between at 0.4 Å.", "As the Fermi level rises through the gap, the defect's charge seems to go from +2 to 0. (+2/0) isn't settled: at a charge of +1, the search for a trapped electron found only one that has at most a quarter of its orbital on any one atom, and whose depth this method can't give. Such a carrier can still be a small polaron that one atom shares with its neighbours. By r²SCAN or r²SCAN+rVV10, with the self-interaction taken out, most that we examined had over two thirds of their orbital on seven atoms. Whatever that state's energy, the charges +2 and 0 cross 1.11 eV above the valence-band top and 0.33 eV below the conduction-band bottom. The charge of 0 may not be stable at all, since the state at a charge of +1 may lie lower. No negative state was found to be stable in the gap.", "Counting from the valence-band top, the study from r²SCAN+rVV10's energies, in HSE06's gap of 1.5 eV, has (+2/0) unsettled at 0.97 eV. Not all of that study's levels are settled.", "At a charge of +2, its 3 nearest Bi (at first 2.72 Å away) move about 0.1 Å outwards. At a charge of 0, its 3 nearest Bi (at first 2.72 Å away) move about 0.15 Å inwards.", "No run was made at a negative charge, since the search stops where PBEsol shows no level of the defect's own for more electrons, so such a state isn't ruled out.", "The remaining notes are on the crystal's structure and ground state.", "The crystal's relaxation moved far from the starting structure."]}, "run_times": {"this_property": ["Our DFT code, r²SCAN DFPT permittivity and Born charges with their ground state (10 atoms, 121 k-points, further k-points of its own for the field's response): 49 s on 16 vCPUs (AMD EPYC).", "Our DFT code, RPA@r²SCAN dielectric matrix at one q-point with its ground state (10 atoms, 4 k-points, 1,051 empty bands, 150 eV screening cutoff): 19 s on 16 vCPUs (AMD EPYC).", "Our DFT code, DD-RSH-CAM single point (10 atoms, 64 k-points): 83 s on 16 vCPUs (Intel Xeon Platinum 8488C).", "Our DFT code, DD-RSH-CAM's screened stand-in single point with band energies (10 atoms, 64 k-points, bands at 4 k-points): 2.5 min on 16 vCPUs (Intel Xeon Platinum 8175M).", "Our DFT code, r²SCAN single point, 2 runs (10 atoms): 7 s (49 k-points) and 13 s (196 k-points) on 4 vCPUs (AMD EPYC).", "Our DFT code, r²SCAN single point with band energies, 3 runs (10 atoms, 49 k-points): from 7 s (bands at 6 k-points) to 22 s (bands at 42 k-points) on 4 vCPUs (AMD EPYC), summing to 39 s.", "Our DFT code, HSE06 single point with band energies (10 atoms, 64 k-points, bands at 4 k-points): 2.5 min on 16 vCPUs (Intel Xeon).", "Our DFT code, r²SCAN single point with band energies (10 atoms, 100 k-points, bands at 4 k-points): 30 s on 4 vCPUs (AMD EPYC 7R43).", "Our DFT code, r²SCAN DFPT Γ-point phonons, permittivity and Born charges with their ground state (10 atoms, 121 k-points, further k-points of its own for the field's response): 45 s on 16 vCPUs (AMD EPYC).", "pydefect, finite-size charge corrections, 15 runs: 2 to 8 s each on 4 vCPUs (AMD EPYC), summing to 55 s.", "Its runs, timed or not, include those on the perfect crystal, and the semilocal search for the defect's structures."]}}